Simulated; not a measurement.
{"subject": "Diffusion of one Pd adatom on Hf(0001)", "series": ["Adatoms on Hf(0001), in which the adatom changes", "Pd adatoms on metals' close-packed faces, in which the substrate's metal changes"], "substrate": "The cell has Hf₆₄ and one adatom, in 12.64 × 12.64 Å at 60°, and is 22.8 Å high. It was cut from the hcp crystal (a = 3.160 Å in PBEsol, and r²SCAN+rVV10's c/a of 1.577), with close-packed rows along x, and its lowest 32 atoms are held. The clean slab was relaxed in each semilocal method, also from one random shake, which found nothing lower by over 0.02 eV. No other reconstruction was tried, whatever the real face does.", "method": {"PBEsol": "Plane-wave PAW in the DFT code, with a cutoff of 420 eV (the middle of a smooth one), 3 × 3 k-points centred on Γ, Gaussian smearing of 0.15 eV extrapolated to zero, and a dipole correction. Sites and saddles were run without spin, unless a test of each found a lower magnetic state. Each site and saddle is converged to 0.03 eV/Å on DFT's own forces, and each saddle's DFT curvature along its path is negative or nearly zero, unless a doubt says otherwise. Forces had an SCF tolerance of 1e-6 eV an atom, which is looser than the default. Each energy had the default, and the program's search for lower electronic states. In a magnetic slab that search keeps the order of the slab's moments.", "r²SCAN+rVV10": "Converged in the same way at its own lattice constant (+0.8%), with a cutoff of 450 eV. Its points began at PBEsol's, and it had no search of its own for other sites or paths.", "RPBE": "Converged in the same way at its own lattice constant (+2.3%), with a cutoff of 420 eV. Its points began at PBEsol's, and it had no search of its own for other sites or paths.", "search": "The learned potential PET-MAD-S v1.6.0 and then PET-OMAD-S v1.0.0, corrected to this case's 11 PBEsol points, proposed the structures. From 6 unlike places it found 2 sites and traced 2 paths between sites, and 4 exchanges with one surface atom, of which DFT followed the lowest if it came within about 0.6 eV of the hops. Every energy here is DFT's, but which sites a saddle joins, and the stability of each point in other directions, rest on that corrected potential. An exchange that DFT didn't follow can still end far below the adatom's lowest site.", "left_out": "The energies have no zero-point or thermal part, and no spin–orbit coupling. The cell is neutral, and the surface has no defects but those named."}, "known_errors": ["Against 87 measured barriers on flat faces, mostly of metals, r²SCAN+rVV10's median error is 26% (0.08 eV), more often too high than too low, which misses our mark of 20%. Between cases that share an adatom or a substrate and differ by over 0.1 eV, it has the right order in 169 of 186 pairs, with a mean error of 47% of the mean difference. The measurements have errors too, and those of different laboratories sometimes differ severalfold. On the 67 that all three have, the median errors are 25% in r²SCAN+rVV10, 26% in PBEsol and 19% in RPBE.", "Against 26 measured adsorption energies of metal atoms, nearly all on metals, r²SCAN+rVV10's median error is 26% (0.53 eV; always guessing the measured median gives 15%), and it binds too strongly in 21. That misses our mark of 10%.", "A harder search from other starts, begun on another potential, was made for 24 random cases of this sort. It changed none of 31 barriers by over 0.03 eV, and 2 more had a value in only one of the searches. Rearranged structures are only met by chance, and it met one over 0.1 eV below the usual search's lowest in 1 of those cases. In one its lowest site was 1.6 eV (20%) higher.", "In 15 random cases on flat metals, two more layers with a finer k-mesh and more vacuum changed barriers by a mean of 0.01 eV (2% of their mean size) and at most 0.03 eV, and adsorption energies by a mean of 0.04 eV (1% or less of their mean size) and at most 0.14 eV. In 1 case the larger cell gave no barrier. In one more the two cells' lowest sites were unlike structures, 2.8 eV apart.", "In 11 random cases on flat metals, a wider cell changed barriers by a mean of 0.01 eV (3% of their mean size) and at most 0.07 eV, and adsorption energies by a mean of 0.04 eV (1% of their mean size) and at most 0.11 eV. In one more the two cells' lowest sites were unlike structures, 1.1 eV apart."], "meanings": "An adsorption energy is from the clean slab and the free atom, and is negative where the atom binds. A barrier for hopping is the highest saddle on the lowest route that was found from the adatom's lowest site to a copy of it, less that site's energy. A structure counts as rearranged, and not as a site, if an atom of the slab has left its place, or if the adatom lies over 2 Å below where it would touch the slab from above (by covalent radii).", "doubts": ["Some of these results are doubtful; see the notes after them."], "energies_eV": {"barrier for hopping, in the easiest direction": {"PBEsol": 0.273, "r²SCAN+rVV10": 0.281, "RPBE": 0.261}, "adsorption energy": {"PBEsol": -5.579, "r²SCAN+rVV10": -5.518, "RPBE": -4.523}}, "agreement_between_methods": ["The barrier for hopping spans 0.020 eV among these 3 methods, or 7% of their mean size.", "The adsorption energy spans 1.056 eV among these 3 methods, or 20% of their mean size.", "They agree on the sign of each energy that more than one of them gives."], "rates_per_second": {"about": "At 25, 100, 250 and 400 °C, for crossing one copy of that saddle from the site that its barrier counts from, by transition-state theory with no tunnelling or recrossing. Every method takes PBEsol's prefactors, which treat the adatom alone, on a held slab, as a quantum harmonic oscillator. The prefactors haven't been checked against measurements, and an error of 0.1 eV in a barrier changes a rate 49-fold at 25 °C and 5.6-fold at 400 °C.", "hopping, in the easiest direction": {"prefactor": "2.3e12, 2.3e12, 2.3e12, 2.3e12 (from vibrations of 2.6, 2.6 and 5.1 THz at the site, and 2.9 and 5.0 THz across the saddle)", "PBEsol": "5.6e7, 4.7e8, 5.4e9, 2.1e10", "r²SCAN+rVV10": "4.1e7, 3.7e8, 4.5e9, 1.8e10", "RPBE": "8.9e7, 6.8e8, 7.0e9, 2.5e10", "fastest_over_slowest": "2.2, 1.9, 1.6, 1.4"}}, "routes_in_PBEsol": {"barrier for hopping, in the easiest direction": "Routes of this height span the whole plane. On the corrected potential one of them has 2 moves, of 1.8 and 1.8 Å, and advances by (-1.6, -2.7) Å."}, "sites_and_saddles_in_PBEsol": {"lowest site": {"place": "an fcc hollow (above no atom of the second layer)", "nearest_neighbours_A": "3 Hf at 2.61", "height_over_the_clean_slab's_outermost_atom_A": 1.86, "most_displaced_atom_of_the_slab": "Hf, by 0.03 Å", "adatom's_Hirshfeld_moment_muB": 0.0, "change_in_the_work_function_eV": -0.05, "atoms_around_the_adatom_A": "Pd 0.00 0.00 0.00; Hf -1.59 0.92 -1.85; Hf 0.00 -1.84 -1.85; Hf 1.59 0.92 -1.85; Hf 3.15 -1.82 -1.83; Hf 0.00 3.64 -1.83; Hf -3.16 -1.82 -1.83"}, "saddle of the hop": {"energy_over_the_lowest_site_eV": 0.273, "place": "0.4 Å from a bridge", "nearest_neighbours_A": "2 Hf at 2.56, 1 Hf at 2.83", "height_over_the_clean_slab's_outermost_atom_A": 1.89, "most_displaced_atom_of_the_slab": "Hf, by 0.17 Å", "adatom's_Hirshfeld_moment_muB": 0.0, "change_in_the_work_function_eV": -0.04, "adatom's_rough_share_of_the_motion_along_the_path": 0.83, "atoms_around_the_adatom_A": "Pd 0.00 0.00 0.00; Hf 1.16 -1.23 -1.93; Hf -0.48 1.62 -1.93; Hf -1.91 -1.11 -1.77; Hf 2.68 1.55 -1.80; Hf -0.43 -0.25 -4.27"}, "other site 1": {"energy_over_the_lowest_site_eV": 0.255, "place": "an hcp hollow (above an atom of the second layer)", "nearest_neighbours_A": "1 Hf at 2.62, 2 Hf at 2.63", "height_over_the_clean_slab's_outermost_atom_A": 1.92, "most_displaced_atom_of_the_slab": "Hf, by 0.04 Å", "adatom's_Hirshfeld_moment_muB": 0.0, "change_in_the_work_function_eV": -0.03, "atoms_around_the_adatom_A": "Pd 0.00 0.00 0.00; Hf 1.57 -0.90 -1.90; Hf -1.58 -0.90 -1.90; Hf -0.01 1.82 -1.89; Hf 0.00 -3.66 -1.89; Hf 3.17 1.84 -1.89; Hf -3.18 1.84 -1.89"}}, "clean_surface": {"work_function_eV": {"PBEsol": 4.44, "r²SCAN+rVV10": 4.34, "RPBE": 4.19}, "top_layer's_d_band_centre_from_the_Fermi_level_eV": {"PBEsol": {"Hf": 1.63}}, "largest_Hirshfeld_moment_of_an_atom_muB": {"PBEsol": 0.0, "r²SCAN+rVV10": 0.88, "RPBE": 0.59}}, "free_atom": {"moment_muB": {"PBEsol": 0.0, "r²SCAN+rVV10": 0.0, "RPBE": 0.0}}, "notes_on_the_results": {"doubts": ["The clean slab is magnetic in r²SCAN+rVV10 (up to 0.88 μB on an atom) and RPBE (up to 0.59 μB on an atom), but not in PBEsol. That magnetism may be an error of the functional, which its values then carry."]}, "run_times": ["r²SCAN+rVV10 relaxation of a bulk metal in the DFT code (2 atoms): 16 s on 8 vCPUs (AMD EPYC).", "r²SCAN+rVV10 relaxation of a clean slab (64 atoms): 4,021 s on 16 vCPUs (AMD EPYC).", "PBEsol relaxation of a bulk metal in the DFT code (2 atoms): 10 s on 8 vCPUs (AMD EPYC).", "PBEsol relaxation of a clean slab, 2 runs (64 atoms): 178 to 655 s each on 16 vCPUs (AMD EPYC).", "search for sites and paths on the learned potential PET-MAD-S v1.6.0 (65 atoms): 273 s on 8 vCPUs (AMD EPYC).", "PBEsol single points that steer the search in the DFT code, 2 runs (65 atoms): 18 s each on one H100.", "search for sites and paths on the learned potential PET-OMAD-S v1.0.0, corrected to the DFT points so far, 3 runs (65 atoms): 56 to 279 s each on 8 vCPUs (AMD EPYC).", "PBEsol points that settle a minimum, and its search for lower states, in the DFT code, 2 runs (65 atoms): 44 to 48 s each on one H100.", "PBEsol points that settle a saddle, and its search for lower states, in the DFT code (65 atoms): 71 s on one H100.", "PBEsol single point of a clean slab, with the search for lower states, in the DFT code (64 atoms): 679 s on 16 vCPUs (AMD EPYC).", "PBEsol states of a free atom in the DFT code (1 atoms): 14 s on 8 vCPUs (AMD EPYC).", "PBEsol single points for the adatom's vibrations in the DFT code, 2 runs (65 atoms): 25 to 27 s each on one H100.", "r²SCAN+rVV10 single point of a clean slab, with the search for lower states, in the DFT code (64 atoms): 1,339 s on 16 vCPUs (AMD EPYC).", "r²SCAN+rVV10 states of a free atom in the DFT code (1 atoms): 108 s on 8 vCPUs (AMD EPYC).", "r²SCAN+rVV10 points that settle a minimum, and its search for lower states, in the DFT code, 2 runs (65 atoms): 72 to 227 s each on one H100.", "r²SCAN+rVV10 points that settle a saddle, and its search for lower states, in the DFT code (65 atoms): 120 s on one H100.", "RPBE relaxation of a bulk metal in the DFT code (2 atoms): 22 s on 8 vCPUs (AMD EPYC).", "RPBE relaxation of a clean slab, 2 runs (64 atoms): 407 to 859 s each on 16 vCPUs (AMD EPYC).", "RPBE single point of a clean slab, with the search for lower states, in the DFT code (64 atoms): 857 s on 16 vCPUs (AMD EPYC).", "RPBE states of a free atom in the DFT code (1 atoms): 18 s on 8 vCPUs (AMD EPYC).", "RPBE points that settle a minimum, and its search for lower states, in the DFT code, 2 runs (65 atoms): 53 to 58 s each on one H100.", "RPBE points that settle a saddle, and its search for lower states, in the DFT code (65 atoms): 71 s on one H100."]}